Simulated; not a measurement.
{"formula": "Mg2HgSe3", "space_group": "Cc", "property": "point defect", "of": {"defect": "Li on Hg's site"}, "method": {"name": "r²SCAN+rVV10 supercell at one k-point, searched from several starting structures in PBEsol, corrected for its size, and set against HSE06's band edges", "program": "VASP 6.6.1, with our DFT code for the band edges and the permittivity, and pydefect 0.10.1 for the correction", "known_error": "Twenty-four acceptors' levels were 0.26 eV from measured ones on average, and mostly too deep, and localised holes were up to 0.8 eV too deep; formation energies were 0.5 eV off for Schottky and Frenkel pairs, nearly all in halides, and a like calculation of neutral oxygen vacancies was 0.8 eV off."}, "notes": ["Charges from +1 to −1 were calculated, in a supercell of 48 atoms whose images lie 11.2 Å apart. There, at one mean-value k-point, away from Γ, VASP relaxed nine defect structures with PBEsol, and then, with r²SCAN+rVV10, the best at each charge that the defect held. A relaxation stops, often at its first step in the second functional, once it is predicted to gain under 4 meV more in the first or 8 meV in the second, and that gain is counted. One that runs out of steps may have up to 50 meV left. The size correction (after Kumagai and Oba) uses a static permittivity of 9.6 to 10.8 by axis.", "Only the nearest neighbours are listed, so longer bonds may be left out.", "The remaining notes are on the crystal's structure and ground state.", "The gap in r²SCAN+rVV10 is typically 20 to 30% too narrow, by our tests."], "caution": "Some of these results are doubtful; see the notes after them.", "values": {"host_band_gap_eV": 2.2, "stable_charges": [0, -1], "further_charges_may_be_stable": true, "transition_levels": [{"charges": "0/-1", "above_valence_band_eV": 0.52, "below_conduction_band_eV": 1.68, "kind": "hole localised at the defect"}], "formation_energy_with_fermi_level_at_valence_band_top_eV": {"+1": 1.38, "0": 0.94, "-1": 1.46}, "formation_energy_with_fermi_level_in_mid_gap_eV": 0.36, "growth_for_these_energies": {"favours_the_defect": "most", "chemical_potentials_from_elements_at_0_K_eV": {"Li": -2.1, "Hg": -0.44}, "in_equilibrium_with": ["the phases into which the crystal would decompose, in its place", "solid HgSe from the Materials Project", "solid MgSe from the Materials Project", "solid Li₂Se from the Materials Project", "solid MgSe₂ from the Materials Project"]}, "unpaired_electrons": {"0": 1, "-1": 0}, "capture_of_a_carrier": {"charge_before": 0, "captures": "electron", "zero_phonon_line_eV": 1.68, "relaxation_energy_eV": 0.5, "mean_phonon_energy_meV": 24, "huang_rhys_factor": 20.9, "classical_barrier_to_nonradiative_capture_eV": 0.71, "emission_peak_if_radiative_eV": 1.19, "emission_width_at_300_K_eV": 0.39}}, "structure": {"cell": {"a": 7.337, "b": 12.709, "c": 7.361, "beta": 109.6}, "sites": [["Mg", "4a", 0, 0.0821, 0], ["Mg", "4a", 0.0043, 0.2491, 0.5003], ["Hg", "4a", 0.0036, 0.4137, -0.0001], ["Se", "4a", 0.3707, 0.0876, 0.116], ["Se", "4a", 0.3745, 0.2571, 0.6309], ["Se", "4a", 0.3896, 0.4161, 0.1309]], "relaxed_in": "r²SCAN+rVV10", "starting_structure": "a calculated one from the Alexandria database"}, "ground_state": {"method": "r²SCAN+rVV10", "program": "our DFT code", "energy_above_hull_meV_per_atom": 33, "magnetic_order": "none"}, "notes_on_the_results": {"notes": ["Aligned by the mean electrostatic potential, HSE06's valence-band top lies 0.30 eV below r²SCAN+rVV10's, and its conduction-band bottom 0.18 eV above r²SCAN+rVV10's, whose gap is 1.72 eV with the supercell's settings. These values leave out spin–orbit coupling, which narrows the ground state's gap by 0.10 eV. Unless it is said below, a deep level stays put while those edges move, so its depth changes by that edge's shift.", "At the level (0/−1) the hole is localised on a single Se (one with 1 Hg, 1 Li and 2 Mg neighbours). Its energy is taken from the orbital that it empties, in the distorted cell with that orbital filled, since r²SCAN would spread it out, and moves with the valence-band top from r²SCAN to HSE06. It isn't known whether the defect can turn positive, since no starting structure put a second hole into the first one's distortion.", "At a charge of −1, it has 4 Se at 2.56 Å, where Hg had 4 Se at 2.67 Å. At a charge of 0 the defect has the localised hole. 56% of its orbital is on one Se, with 8% on another Se nearby. The first Se's 2 bonds to Mg, of 2.53 Å, lengthen by 0.06 Å, its bond to Li, of 2.56 Å, lengthens by 0.47 Å, and its bond to Hg, of 2.61 Å, lengthens by 0.09 Å. The Se moves 0.35 Å relative to those neighbours.", "At a charge of +1 it or the atoms near it can rearrange, but the best such structure that was found misses being stable by 0.44 eV where it comes nearest: it has 4 Se at 2.42 to 2.59 Å, where Hg had 4 Se at 2.67 Å, and lies 0.6 Å off the site, and 2 Se atoms have moved 1.0 to 1.1 Å off their sites, and two Se have formed a bond of 2.41 Å.", "These energies put the crystal 33 meV per atom above its competing phases of other formulas, so it is taken as level with them, which narrows the chemical potentials' range or fixes them.", "At a charge of 0 the defect can capture an electron from the conduction-band bottom, which frees 1.68 eV. The atoms then move, by 5.2 amu^½ Å in mass-weighted distance, and give 0.50 eV to phonons, so the emission peaks at 1.19 eV. Of that relaxation, 0.13 eV is the correction for the cell's size, mostly for the ions' polarisation beyond it. The motion and its forces are only those within the cell. By the forces that set off that motion, the phonons' mean energy is 24 meV, and so the Huang–Rhys factor is 21. That makes the band 0.26 eV wide at half its height in the cold, and 0.39 eV at 300 K. The two states' parabolas cross 0.71 eV up, which is the classical barrier to capture without light. Any error in HSE06's gap passes into these energies. Stiff modes rule the phonons' mean energy, so the Huang–Rhys factor is a lower bound. In our tests in GaN, this method's emission peaks were 0.15 to 0.9 eV too low.", "With the Fermi level less than 0.74 eV below the conduction-band bottom its energy is below zero, so it would form until it had pushed the Fermi level back."]}, "run_times": {"this_property": ["Our DFT code, r²SCAN single point, 2 runs (12 atoms): 9 s (3×3×3 k-mesh) and 46 s (5×5×5 k-mesh) on 4 vCPUs.", "Our DFT code, r²SCAN single point with band energies, 2 runs (12 atoms, 3×3×3 k-mesh): 12 s (bands at 13 k-points) and 52 s (bands at 78 k-points) on 4 vCPUs.", "Our DFT code, HSE06 single point with band energies (12 atoms, 3×3×3 k-mesh, bands at 2 k-points): 83 s on 16 vCPUs (AMD EPYC).", "Our DFT code, r²SCAN single point with band energies (12 atoms, 4×4×4 k-mesh, bands at 4 k-points): 14 s on 4 vCPUs (AMD EPYC 9R45).", "Our DFT code, r²SCAN DFPT Γ-point phonons, permittivity and Born charges with their ground state (12 atoms, 60 k-points, further k-points of its own for the field's response): 4.9 min on 4 vCPUs (AMD EPYC 9R45).", "pydefect, finite-size charge corrections, 16 runs: 1 to 4 s each on 4 vCPUs, summing to 35 s.", "Its runs, timed or not, include those on the perfect crystal, and any on an element, but not those behind its hull of competing phases."]}}